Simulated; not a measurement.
{"formula": "Sr2Pd3Si2", "space_group": "C2/m", "property": "Bader charges", "method": {"name": "r²SCAN, with Bader's analysis of the density", "program": "our DFT code", "known_error": "In our tests on over 100 crystals, our DFT code's and VASP's mean charges of an element differed by 0.01 e in the median, and by about 0.3 e at most, in perchlorates, where our DFT code's match a calculation with all the electrons."}, "notes": ["Sites are numbered by element in the order of the structure's list, and are given only where an element's atoms differ by 0.05 e or more.", "A Bader charge is not an oxidation state: in a salt it's usually smaller, and in an alloy it also counts how the atoms share the space.", "Our own script averages the atoms' charges, and gives any maximum of the density on a bond between two like atoms of a non-metal or metalloid to those atoms.", "Electrons between the atoms, as in an electride, count as an atom's unless the density has a maximum there."], "values": {"mean_charges_e": {"Sr": 1.36, "Pd": -0.84, "Si": -0.1}, "charges_of_unlike_sites_e": {"Pd1": -0.68, "Pd2": -0.92}, "mean_basin_volumes_Å3": {"Sr": 19.6, "Pd": 23.2, "Si": 19.8}}, "structure": {"cell": {"a": 11.493, "b": 3.958, "c": 7.25, "beta": 115.75}, "sites": [["Sr", "4i", 0.3732, 0, 0.2356], ["Pd", "2a", 0, 0, 0], ["Pd", "4i", 0.157, 0, 0.418], ["Si", "4i", 0.3538, 0, 0.7731]], "relaxed_in": "r²SCAN", "starting_structure": "a calculated one from the Alexandria database"}, "ground_state": {"method": "r²SCAN", "program": "our DFT code", "energy_above_hull_meV_per_atom": 76, "magnetic_order": "none"}, "run_times": {"this_property": ["Our DFT code, r²SCAN single point with Bader charges (7 atoms, 720 k-points): 12 s on 16 vCPUs (AMD EPYC)."]}}